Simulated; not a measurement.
{"formula": "CuMg6ZnO8", "space_group": "P4/mmm", "property": "magnetic ordering temperature, exchange couplings and magnons", "method": {"name": "r²SCAN+U (U = 3 eV on Cu) fit to collinear orders' energies, with a classical Monte Carlo", "program": "The DFT code and UppASD 6.0.2", "known_error": "Our tests had too few crystals with such spins to give its error."}, "notes": ["These values belong to the calculated collinear order, which may well not be the real one, and another order would have others.", "The couplings are from the energies of collinear orders, with the relaxed crystal held. 10 runs were made, in cells of up to 32 atoms. The k-meshes have 64 to 75 points.", "The magnons are from linear spin-wave theory without anisotropy.", "Without a U, this fit gave KCuF₃ five times its measured temperature, so with spins on Cu its temperatures may be far too high.", "The Curie–Weiss temperature is much rougher than an ordering temperature, and can have the wrong sign where couplings compete.", "A coupling's neighbours are the number of such pairs that an atom of its first site has, on average.", "With the same couplings, quantum spins S would have mean-field and Curie–Weiss temperatures (S + 1)/S times as large as these classical ones.", "With a U the couplings and magnons may still be too strong. Classical spins order too low, which can hide that in the temperature.", "The remaining notes are on the crystal's structure and ground state.", "In our tests on ten oxides and oxychlorides of divalent Cu, the gap in r²SCAN with a U missed measured ones by 0.4 eV on average, and was from 1.0 too narrow to 0.4 too wide.", "r²SCAN+U can choose the wrong magnetic order, or give one to a crystal that really has none."], "caution": "The crystal's structure or ground state is in some doubt; see the notes after the results.", "structure": {"cell": {"a": 4.25, "c": 8.308}, "sites": [["Cu", "1a", 0, 0, 0], ["Mg", "1b", 0, 0, 0.5], ["Mg", "1d", 0.5, 0.5, 0.5], ["Mg", "4i", 0, 0.5, 0.2459], ["Zn", "1c", 0.5, 0.5, 0], ["O", "2e", 0, 0.5, 0.5], ["O", "2f", 0, 0.5, 0], ["O", "2g", 0, 0, 0.2457], ["O", "2h", 0.5, 0.5, 0.2529]], "relaxed_in": "r²SCAN+U (U = 3 eV on Cu)", "starting_structure": "a calculated one from the Alexandria database"}, "values": {"neel_temperature_K": 6.7, "mean_field_temperature_K": 11, "curie_weiss_temperature_K": -20, "model_keeps_the_order": true, "magnon_bandwidth_meV": 8.2, "fastest_magnon_speed_km_per_s": 5.2, "slowest_magnon_speed_km_per_s": 2.2, "mean_spins_with_what_they_induce_μB": {"Cu": 1.0}, "chief_couplings": [{"pair": "Cu–Cu", "distance_Å": 4.25, "neighbours": 4, "spins": "half opposed", "J_meV": -0.57}, {"pair": "Cu–Cu", "distance_Å": 6.01, "neighbours": 4, "spins": "opposed", "J_meV": -0.69}, {"pair": "Cu–Cu", "distance_Å": 8.31, "neighbours": 2, "spins": "opposed", "J_meV": -0.09}]}, "ground_state": {"method": "r²SCAN+U", "program": "dft", "energy_above_hull_meV_per_atom": 39, "magnetic_order": "antiferromagnetic", "kind_of_order_is_decided_in_this_method": false}, "notes_on_the_results": {"notes": ["They are fitted to E = −Σ J e·e over pairs of unit vectors, so a positive J favours parallel spins. There are 3 couplings, out to 8.3 Å, which take in those of longer bonds. The fit misses the energies by 0.03 meV per spin, where those energies span 4.1 meV per spin.", "All of one atom's couplings add up to: Cu +2.95 meV. In such a sum each counts as positive where it favours this order. In the model, parallel spins lie 4.1 meV per spin above this order, with the structure held.", "In the model this order is stable against every small turn, so no spiral, canting or other order lies lower.", "The remaining notes are on the crystal's structure and ground state.", "The magnetic order is undecided, since the lowest states are too close to rank with confidence."]}, "run_times": {"this_property": ["r²SCAN+U single point, 6 runs (32 atoms, spin-polarised): from 11 s (72 k-points) to 56 s (64 k-points) on 16 vCPUs (AMD EPYC), summing to 2.1 min.", "r²SCAN+U single point, 4 runs (32 atoms, 64 k-points, spin-polarised): 35 s to 2.9 min each on 4 vCPUs (AMD EPYC), summing to 9.2 min.", "UppASD, classical Heisenberg Monte Carlo temperature scan with the model's ground state and spin waves (2 spins and 10 couplings per cell, supercells of some thousands of spins): 21 s on 16 vCPUs (AMD EPYC).", "Together these used 76 vCPU-minutes."]}}